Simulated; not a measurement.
{"formula": "NaVTe2", "space_group": "C2/m", "property": "plasma frequency and Fermi velocity", "method": {"name": "r²SCAN+rVV10", "program": "The DFT code and BoltzTraP2 26.3.1", "known_error": "In our tests on 28 metals, its plasma frequencies missed the measured ones by 13% in the median and were mostly too high, most of all in the magnets Fe and FeSn, at 1.7 and 2.6 times the measured."}, "notes": ["BoltzTraP2 interpolated the bands from 1413 irreducible k-points. The sums over the Fermi surface are at 300 K, without spin–orbit coupling. The plasma frequency is Drude's, unscreened. All electrons are taken to have one mean free path λ, which isn't calculated. Correlations that make electrons heavier are left out.", "These are the figures of the magnetic order that is given, and can change much with that order.", "The remaining notes are on the crystal's structure and ground state.", "r²SCAN+rVV10 can give a metal moments that are too large, or that the real one lacks, and can choose the wrong order."], "caution": "The crystal's structure or ground state is in some doubt; see the notes after the results.", "structure": {"cell": {"a": 7.248, "b": 3.846, "c": 7.421, "beta": 90.29}, "sites": [["Na", "2a", 0, 0, 0], ["V", "2c", 0, 0, 0.5], ["Te", "4i", 0.3222, 0, 0.2908]], "relaxed_in": "r²SCAN+rVV10", "starting_structure": "a calculated one, made by putting other elements into a structure from the Materials Project or the Crystallography Open Database and relaxing it with the learned potential PET-OMat"}, "values": {"plasma_frequency_eV": 1.52, "rms_fermi_velocity_1e5_m_per_s": 2.95, "resistivity_times_mean_free_path_1e-16_ohm_m2": 78.1, "lowest_plasma_frequency_eV": 0.57, "highest_plasma_frequency_eV": 2.1, "resistivity_times_mean_free_path_along_best_axis_1e-16_ohm_m2": 52.0, "resistivity_times_mean_free_path_along_worst_axis_1e-16_ohm_m2": 274, "spin_polarisation_of_current_percent": -4}, "ground_state": {"method": "r²SCAN+rVV10", "program": "dft", "energy_above_hull_meV_per_atom": 0, "magnetic_order": "ferromagnetic", "kind_of_order_is_decided_in_this_method": false}, "notes_on_the_results": {"notes": ["The plasma frequency is 2.10 eV along b, 1.47 at 7° from a and 0.57 at 7° from the normal to the ab plane, with a root mean square of 1.52.", "The resistivity times λ is 52.0 × 10⁻¹⁶ Ω m² along b, 64.3 at 12° from a and 274 at 12° from the normal to the ab plane, with a harmonic mean of 78.1.", "The mean plasma frequency is 1.05 eV for the majority spin and 1.09 eV for the minority spin, which add in squares. In these sums the two spins have 0.23 and 0.03 states per eV and atom, with root-mean-square velocities of 2.16 and 6.66 × 10⁵ m/s. With one relaxation time, the current's spin polarisation is 4%, in favour of the minority spin.", "The remaining notes are on the crystal's structure and ground state.", "The crystal's relaxation began in space group P-3m1 with 4 atoms in the primitive cell, and didn't keep that symmetry.", "The magnetic order is undecided, since the lowest states are too close to rank with confidence."]}, "run_times": {"this_property": ["r²SCAN+rVV10 single point with band energies, 5 runs (4 atoms, 2,160 k-points, spin-polarised): from 25 s (bands at 216 k-points) to 83 s (bands at 1,413 k-points) on 16 vCPUs (Intel Xeon), summing to 3.7 min.", "BoltzTraP2, band interpolation and Boltzmann transport, 3 runs (4 atoms, 5 bands): from 5 s (216 irreducible k-points) to 14 s (1,413 irreducible k-points) on 4 vCPUs (Intel Xeon), summing to 26 s.", "Together these used 61 vCPU-minutes."]}}